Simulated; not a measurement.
{"formula": "CsKNpCl6", "space_group": "P-31c", "property": "magnetic ground state among collinear orders", "method": {"name": "r²SCAN+U (U = 1 eV on Np)", "program": "dft", "known_error": "Our tests don't give its error for the magnetic order of a compound of Np or Pu, and it can choose the wrong order, or give one to a crystal that really has none."}, "notes": ["The moments are spins alone, and a site's is that within a sphere whose radius is about 0.4 of its atom's shortest bond.", "The values with spin–orbit coupling rest on a further run, with no atom moved and the spins started along c. All the others leave it out. A small change in an actinide's spin doesn't show that the coupling matters little.", "The moments on neptunium are the spins alone, without the orbital moment, which opposes the spin and is usually as large or larger. The real moments on neptunium, and their order, may be quite different, or they may vanish.", "With spin–orbit coupling a gap in r²SCAN+U is usually too narrow, so it needn't be nearer the real one than the gap without."], "caution": "Some of these results are doubtful; see the notes after them.", "values": {"magnetic_order": "ferromagnetic", "kind_of_order_is_decided_in_this_method": false, "net_moment_μB_per_formula_unit": 3.0, "magnetisation_T": 0.11, "site_moments_μB": {"Np": 2.88}, "with_spin_orbit": {"sizes_of_spin_moments_μB": {"Np": 2.73}, "net_spin_moment_μB_per_formula_unit": 2.87}, "without_it_on_the_same_k_points": {"sizes_of_spin_moments_μB": {"Np": 2.88}, "net_spin_moment_μB_per_formula_unit": 3.0}, "list_of_orders": [{"order": "parallel spins", "energy_meV_per_magnetic_atom": 0}, {"order": "spins opposed in 1/3 of the Np–Np pairs at 7.30 Å", "energy_meV_per_magnetic_atom": 0.0}, {"order": "spins opposed in half of the Np–Np pairs at 7.30 Å", "energy_meV_per_magnetic_atom": 0.0}, {"order": "spins opposed in 2/3 of the Np–Np pairs at 7.30 Å", "energy_meV_per_magnetic_atom": 0.0}, {"order": "spins opposed in all of the Np–Np pairs at 7.30 Å", "energy_meV_per_magnetic_atom": 0.1}]}, "structure": {"cell": {"a": 8.18, "c": 11.134}, "sites": [["Cs", "2c", "1/3", "2/3", 0.25], ["K", "2b", 0, 0, 0], ["Np", "2d", "2/3", "1/3", 0.25], ["Cl", "12i", 0.0802, 0.3946, 0.6157]], "relaxed_in": "r²SCAN+U (U = 1 eV on Np)", "starting_structure": "a calculated one from the Alexandria database"}, "ground_state": {"method": "r²SCAN+U", "program": "dft", "energy_above_hull_meV_per_atom": 42}, "notes_on_the_results": {"notes": ["By their coarse meshes of k-points, the list's energies can be several meV off.", "The magnetic order is undecided, since the lowest states are too close to rank with confidence. One of them has opposed spins and no net moment, and the values are for another. The spins lie 7.3 Å or more apart and hardly couple, so they would be paramagnetic at all but the lowest temperatures.", "This is the lowest state found from six collinear starts. The list's distances and energies, per Np, are from rougher runs with fewer k-points, on the structure relaxed from parallel spins. The gap depends on the order: in r²SCAN+U and on the same k-points, another state, with opposed spins and no net moment, has a gap that is 0.10 eV wider. The list leaves out the state without moments, which lies at +2865.", "The electrons with a U may settle in several states, and this is the lowest that a search found in this cell. A run that starts from free atoms' orbitals, with high parallel spins, ends instead in a metal. That lies 90 meV per atom above the lowest state that a search of the orbitals finds, with both on a starting guess that a learned potential had relaxed and DFT hadn't."]}}